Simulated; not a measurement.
{"formula": "C9H15N9OZn", "space_group": "Cc", "property": "electric field gradients and quadrupole couplings", "method": {"name": "r²SCAN+rVV10", "program": "dft", "known_error": "In our tests on 74 crystals, 83 quadrupole couplings of various elements lay typically 10% from the measured ones, and within 25% four times in five, though small ones can be far off."}, "notes": ["The gradients are for atoms at rest. Vzz is the tensor's principal value of largest size. A coupling is the size of eQVzz/h, for the isotope's tabulated quadrupole moment Q (Stone, IAEA, INDC(NDS)-0833, 2021). A site's number counts its element's sites in the structure's order.", "Our tests had no ²H, and no ¹⁴N in a molecule. Where water or a CH₃, NH₃ or NH₄ group turns, a measured coupling is an average, and can be far smaller.", "The remaining notes are on the crystal's structure and ground state.", "The gap in r²SCAN+rVV10 is typically 20 to 30% too narrow, by our tests."], "caution": "Some of these results are doubtful; see the notes after them.", "values": {"sites": {"Zn": {"Vzz_1e21_V_per_m2": 4.25, "asymmetry": 0.97, "isotope": "67Zn", "quadrupole_coupling_size_MHz": 12.5, "highest_NQR_line_MHz": 3.34}, "C1": {"Vzz_1e21_V_per_m2": 3.1, "asymmetry": 0.17}, "C2": {"Vzz_1e21_V_per_m2": 3.45, "asymmetry": 0.52}, "C3": {"Vzz_1e21_V_per_m2": 2.99, "asymmetry": 0.23}, "C4": {"Vzz_1e21_V_per_m2": 0.83, "asymmetry": 0.9}, "C5": {"Vzz_1e21_V_per_m2": -2.08, "asymmetry": 0.95}, "C6": {"Vzz_1e21_V_per_m2": 0.98, "asymmetry": 0.99}, "C7": {"Vzz_1e21_V_per_m2": 1.5, "asymmetry": 0.47}, "C8": {"Vzz_1e21_V_per_m2": 1.42, "asymmetry": 0.38}, "C9": {"Vzz_1e21_V_per_m2": -2.04, "asymmetry": 0.96}, "O": {"Vzz_1e21_V_per_m2": -12.7, "asymmetry": 0.61, "isotope": "17O", "quadrupole_coupling_size_MHz": 7.87, "highest_NQR_line_MHz": 2.22}, "N1": {"Vzz_1e21_V_per_m2": -5.88, "asymmetry": 0.96, "Vzz_axis": "at 41° to its shortest bond (to C)", "isotope": "14N", "quadrupole_coupling_size_MHz": 2.91, "highest_NQR_line_MHz": 2.88}, "N2": {"Vzz_1e21_V_per_m2": 5.58, "asymmetry": 0.74, "Vzz_axis": "at 50° to its shortest bond (to C)", "isotope": "14N", "quadrupole_coupling_size_MHz": 2.76, "highest_NQR_line_MHz": 2.58}, "N3": {"Vzz_1e21_V_per_m2": -9.33, "asymmetry": 0.44, "Vzz_axis": "at 51° to its shortest bond (to N)", "isotope": "14N", "quadrupole_coupling_size_MHz": 4.61, "highest_NQR_line_MHz": 3.97}, "N4": {"Vzz_1e21_V_per_m2": -8.96, "asymmetry": 0.54, "Vzz_axis": "at 50° to its shortest bond (to N)", "isotope": "14N", "quadrupole_coupling_size_MHz": 4.43, "highest_NQR_line_MHz": 3.91}, "N5": {"Vzz_1e21_V_per_m2": -7.87, "asymmetry": 0.11, "Vzz_axis": "at 87° to its shortest bond (to C)", "isotope": "14N", "quadrupole_coupling_size_MHz": 3.89, "highest_NQR_line_MHz": 3.03}, "N6": {"Vzz_1e21_V_per_m2": -9.18, "asymmetry": 0.5, "Vzz_axis": "at 50° to its shortest bond (to N)", "isotope": "14N", "quadrupole_coupling_size_MHz": 4.54, "highest_NQR_line_MHz": 3.97}, "N7": {"Vzz_1e21_V_per_m2": 5.6, "asymmetry": 0.7, "Vzz_axis": "at 50° to its shortest bond (to C)", "isotope": "14N", "quadrupole_coupling_size_MHz": 2.77, "highest_NQR_line_MHz": 2.56}, "N8": {"Vzz_1e21_V_per_m2": -9.13, "asymmetry": 0.51, "Vzz_axis": "at 50° to its shortest bond (to N)", "isotope": "14N", "quadrupole_coupling_size_MHz": 4.51, "highest_NQR_line_MHz": 3.96}, "N9": {"Vzz_1e21_V_per_m2": 5.68, "asymmetry": 0.7, "Vzz_axis": "at 50° to its shortest bond (to C)", "isotope": "14N", "quadrupole_coupling_size_MHz": 2.8, "highest_NQR_line_MHz": 2.6}, "H1": {"Vzz_1e21_V_per_m2": 2.67, "asymmetry": 0.06, "isotope": "2H", "quadrupole_coupling_size_MHz": 0.184, "highest_NQR_line_MHz": 0.141}, "H2": {"Vzz_1e21_V_per_m2": 2.68, "asymmetry": 0.07, "isotope": "2H", "quadrupole_coupling_size_MHz": 0.185, "highest_NQR_line_MHz": 0.142}, "H3": {"Vzz_1e21_V_per_m2": 2.7, "asymmetry": 0.03, "isotope": "2H", "quadrupole_coupling_size_MHz": 0.186, "highest_NQR_line_MHz": 0.141}, "H4": {"Vzz_1e21_V_per_m2": 2.73, "asymmetry": 0.04, "isotope": "2H", "quadrupole_coupling_size_MHz": 0.188, "highest_NQR_line_MHz": 0.143}, "H5": {"Vzz_1e21_V_per_m2": 2.77, "asymmetry": 0.02, "isotope": "2H", "quadrupole_coupling_size_MHz": 0.191, "highest_NQR_line_MHz": 0.145}, "H6": {"Vzz_1e21_V_per_m2": 2.7, "asymmetry": 0.05, "isotope": "2H", "quadrupole_coupling_size_MHz": 0.186, "highest_NQR_line_MHz": 0.142}, "H7": {"Vzz_1e21_V_per_m2": 2.79, "asymmetry": 0.05, "isotope": "2H", "quadrupole_coupling_size_MHz": 0.193, "highest_NQR_line_MHz": 0.147}, "H8": {"Vzz_1e21_V_per_m2": 2.82, "asymmetry": 0.02, "isotope": "2H", "quadrupole_coupling_size_MHz": 0.195, "highest_NQR_line_MHz": 0.148}, "H9": {"Vzz_1e21_V_per_m2": 2.85, "asymmetry": 0.05, "isotope": "2H", "quadrupole_coupling_size_MHz": 0.197, "highest_NQR_line_MHz": 0.15}, "H10": {"Vzz_1e21_V_per_m2": 2.8, "asymmetry": 0.05, "isotope": "2H", "quadrupole_coupling_size_MHz": 0.193, "highest_NQR_line_MHz": 0.147}, "H11": {"Vzz_1e21_V_per_m2": 2.77, "asymmetry": 0.02, "isotope": "2H", "quadrupole_coupling_size_MHz": 0.192, "highest_NQR_line_MHz": 0.145}, "H12": {"Vzz_1e21_V_per_m2": 2.73, "asymmetry": 0.05, "isotope": "2H", "quadrupole_coupling_size_MHz": 0.189, "highest_NQR_line_MHz": 0.144}, "H13": {"Vzz_1e21_V_per_m2": 2.75, "asymmetry": 0.03, "isotope": "2H", "quadrupole_coupling_size_MHz": 0.19, "highest_NQR_line_MHz": 0.144}, "H14": {"Vzz_1e21_V_per_m2": 2.79, "asymmetry": 0.05, "isotope": "2H", "quadrupole_coupling_size_MHz": 0.193, "highest_NQR_line_MHz": 0.147}, "H15": {"Vzz_1e21_V_per_m2": 2.73, "asymmetry": 0.07, "isotope": "2H", "quadrupole_coupling_size_MHz": 0.189, "highest_NQR_line_MHz": 0.145}}}, "structure": {"cell": {"a": 12.701, "b": 13.66, "c": 8.909, "beta": 122.56}, "sites": [["Zn", "4a", 0.0025, 0.1564, -0.0064], ["C", "4a", 0.024, 0.4149, 0.5706], ["C", "4a", 0.1018, 0.2632, 0.7475], ["C", "4a", 0.2085, 0.3196, 0.6156], ["C", "4a", 0.2099, 0.1932, 0.8104], ["C", "4a", 0.2657, 0.2183, 0.2766], ["C", "4a", 0.2884, 0.2362, 0.7422], ["C", "4a", 0.3217, 0.1194, 0.3234], ["C", "4a", 0.3634, 0.4337, 0.0486], ["C", "4a", 0.4618, 0.4892, 0.204], ["O", "4a", 0.0168, 0.2566, 0.7761], ["N", "4a", 0.005, 0.0775, 0.1989], ["N", "4a", 0.0197, 0.0397, 0.8737], ["N", "4a", 0.0897, 0.1027, 0.3693], ["N", "4a", 0.0986, 0.033, 0.4734], ["N", "4a", 0.111, 0.3348, 0.6519], ["N", "4a", 0.1338, 0.3376, 0.1589], ["N", "4a", 0.1462, 0.2396, 0.1576], ["N", "4a", 0.2411, 0.3749, 0.2735], ["N", "4a", 0.3259, 0.302, 0.3492], ["H", "4a", 0.0729, 0.4848, 0.6171], ["H", "4a", 0.1654, 0.299, 0.4759], ["H", "4a", 0.1727, 0.1208, 0.7549], ["H", "4a", 0.261, 0.3872, 0.6386], ["H", "4a", 0.2609, 0.1872, 0.9554], ["H", "4a", 0.2648, 0.0676, 0.2164], ["H", "4a", 0.271, 0.4568, 0.0159], ["H", "4a", 0.3082, 0.1817, 0.6714], ["H", "4a", 0.3681, 0.448, 0.9322], ["H", "4a", 0.3261, 0.0934, 0.4427], ["H", "4a", 0.3774, 0.2645, 0.8517], ["H", "4a", 0.4164, 0.1221, 0.3516], ["H", "4a", 0.374, 0.3559, 0.0792], ["H", "4a", 0.4547, 0.091, 0.1064], ["H", "4a", 0.477, 0.0881, 0.9255]], "relaxed_in": "r²SCAN+rVV10", "starting_structure": "a measured one from the Crystallography Open Database"}, "ground_state": {"method": "r²SCAN+rVV10", "program": "dft", "energy_above_hull_meV_per_atom": 192, "magnetic_order": "none"}, "notes_on_the_results": {"notes": ["By Löwdin's projections, N3's p orbital along the axis of Vzz holds 1.49 electrons, and the two across it 1.06 each on average; N6's p orbital along the axis of Vzz holds 1.49 electrons, and the two across it 1.06 each on average; N8's p orbital along the axis of Vzz holds 1.49 electrons, and the two across it 1.06 each on average. These counts move charge from anions to cations, so they compare only between sites with like neighbours, and to about 0.03 electron. In our tests such counts followed large changes of a gradient, but not always those of about 10%.", "Where the asymmetry is near 1, Vzz's sign and axis say little.", "The remaining notes are on the crystal's structure and ground state.", "Its volume ends 5% smaller than in the measured structure from which it began."]}, "run_times": {"this_property": ["r²SCAN+rVV10 single point with electric field gradients (70 atoms, 60 k-points): 48 s on 16 vCPUs (AMD EPYC).", "r²SCAN+rVV10 single point (70 atoms, 60 k-points): 62 s on 16 vCPUs (AMD EPYC).", "Together these used 29 vCPU-minutes."]}}